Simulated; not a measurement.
{"formula": "LaBi3Te6", "space_group": "P2_1/m", "property": "point defect", "of": {"defect": "La on Bi's site", "site": ["Bi", "2e", 0.9598, 0.25, 0.6953]}, "method": {"name": "r²SCAN+rVV10 supercell at one k-point, searched from several starting structures in PBEsol, corrected for its size, and set against HSE06's band edges", "program": "VASP 6.6.1, with our DFT code for the band edges and the permittivity, and pydefect 0.10.1 for the correction"}, "notes": ["Charges from +2 to −2 were calculated, in a supercell of 60 atoms whose images lie 13.1 Å apart. There, at one mean-value k-point, away from Γ, VASP relaxed 17 defect structures with PBEsol, and then, with r²SCAN+rVV10, the best at each charge that the defect held. A relaxation stops, often at its first step in the second functional, once it is predicted to gain under 4 meV more in the first or 8 meV in the second, and that gain is counted. One that runs out of steps may have up to 50 meV left. The size correction (after Kumagai and Oba) uses a static permittivity of 25 to 43 by axis. Of three sites it is on the one that is lowest at a charge of 0, by 0.07 and 0.13 eV in PBEsol. Its other charges were started only there, and on another site its levels may differ.", "Where La has a partly filled d or f shell, its levels are less sure, since r²SCAN misplaces such a shell.", "An electron that might trap itself beside it wasn't sought. Only the nearest neighbours are listed, so longer bonds may be left out.", "The remaining notes are on the crystal's structure and ground state.", "The ground state's band edges weren't searched for again with spin–orbit coupling, so its gap with that may be too wide. The ground state's two gaps alone don't show whether spin–orbit coupling has inverted the bands.", "Without spin–orbit coupling, the gap in r²SCAN+rVV10 of a compound of Pb, Bi or Po can be far wider than the real one, as it is in PbTe and Bi₂Te₃.", "With spin–orbit coupling a gap in r²SCAN+rVV10 is usually too narrow, unless the bands are inverted, so it needn't be nearer the real one than the gap without."], "values": {"host_band_gap_eV": 1.13, "stable_charges": [0], "transition_levels": [], "formation_energy_with_fermi_level_at_valence_band_top_eV": {"0": 0.18}, "formation_energy_with_fermi_level_in_mid_gap_eV": 0.18, "growth_for_these_energies": {"favours_the_defect": "most", "chemical_potentials_from_elements_at_0_K_eV": {"La": -4.09, "Bi": -0.04}, "in_equilibrium_with": ["the phases into which the crystal would decompose, in its place", "solid Bi₄Te₃ from the Materials Project", "solid Bi₂Te₃ from the Materials Project", "solid La₆Te₁₁ from our own calculations"]}}, "structure": {"cell": {"a": 13.141, "b": 4.403, "c": 13.132, "beta": 110.34}, "sites": [["La", "2e", 0.1959, 0.25, 0.0437], ["Bi", "2e", 0.3423, 0.25, 0.4501], ["Bi", "2e", 0.6028, 0.25, 0.1483], ["Bi", "2e", 0.9598, 0.25, 0.6953], ["Te", "2e", 0.1217, 0.25, 0.4759], ["Te", "2e", 0.2342, 0.25, 0.8005], ["Te", "2e", 0.5626, 0.25, 0.3862], ["Te", "2e", 0.6011, 0.25, 0.9201], ["Te", "2e", 0.7577, 0.25, 0.7478], ["Te", "2e", 0.9721, 0.25, 0.1081]], "relaxed_in": "r²SCAN+rVV10", "starting_structure": "a calculated one from the Alexandria database"}, "ground_state": {"method": "r²SCAN+rVV10", "program": "our DFT code", "energy_above_hull_meV_per_atom": 27, "magnetic_order": "none"}, "notes_on_the_results": {"notes": ["Aligned by the mean electrostatic potential, HSE06's valence-band top lies 0.15 eV below r²SCAN+rVV10's, and its conduction-band bottom 0.08 eV above r²SCAN+rVV10's, whose gap is 0.90 eV with the supercell's settings. These values leave out spin–orbit coupling, which narrows the ground state's gap by 0.79 eV. Unless it is said below, a deep level stays put while those edges move, so its depth changes by that edge's shift.", "The defect is neutral at every Fermi level, with no level in the gap.", "At a charge of 0, it has 7 Te at 3.20 to 3.68 Å, where Bi had 6 Te at 2.97 to 3.38 Å, and lies 0.4 Å off the site.", "These energies put the crystal 27 meV per atom above its competing phases of other formulas, which is within the functional's error, so it is taken as level with them, which narrows the chemical potentials' range or fixes them."], "on_the_method": {"known_error": "This sort of defect wasn't checked systematically, but donors' levels deeper than 0.1 eV were 0.4 eV from measured ones on average, and anion vacancies' 0.6 eV; formation energies were 0.5 eV off for Schottky and Frenkel pairs, nearly all in halides, and a like calculation of neutral oxygen vacancies was 0.8 eV off."}}, "run_times": {"this_property": ["Our DFT code, r²SCAN single point (20 atoms, 18 k-points): 17 s on 4 vCPUs (AMD EPYC).", "Our DFT code, r²SCAN single point (20 atoms, 56 k-points): 16 s on 16 vCPUs (AMD EPYC).", "Our DFT code, r²SCAN single point with band energies, 4 runs (20 atoms): from 13 s (36 k-points, bands at 4 k-points) to 28 s (18 k-points, bands at 45 k-points) on 16 vCPUs (AMD EPYC), summing to 90 s.", "Our DFT code, HSE06 single point with band energies (20 atoms, 18 k-points, bands at 3 k-points): 6.2 min on 32 vCPUs (AMD EPYC).", "Our DFT code, r²SCAN DFPT Γ-point phonons, permittivity and Born charges with their ground state (20 atoms, 36 k-points, 256-point k-mesh for the field's response in a reduced basis): 54 min on 16 vCPUs (AMD EPYC).", "Our DFT code, r²SCAN DFPT permittivity and Born charges with their ground state (20 atoms, 140 k-points, further k-points of its own for the field's response): 6.6 min on 16 vCPUs (AMD EPYC).", "pydefect, finite-size charge corrections, 12 runs: 2 s each on 4 vCPUs (Intel Xeon), summing to 24 s.", "Its runs, timed or not, include those on the perfect crystal, and any on an element, but not those behind its hull of competing phases."]}}